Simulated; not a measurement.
{"formula": "CaNi2GeP", "space_group": "I4mm", "property": "Bader charges", "method": {"name": "r²SCAN, with Bader's analysis of the density", "program": "our DFT code", "known_error": "In our tests on over 100 crystals, our DFT code's and VASP's mean charges of an element differed by 0.01 e in the median, and by about 0.3 e at most, in perchlorates, where our DFT code's match a calculation with all the electrons."}, "notes": ["A Bader charge is not an oxidation state: in a salt it's usually smaller, and in an alloy it also counts how the atoms share the space.", "Our own script averages the atoms' charges, and gives any maximum of the density on a bond between two like atoms of a non-metal or metalloid to those atoms.", "Electrons between the atoms, as in an electride, count as an atom's unless the density has a maximum there."], "structure": {"cell": {"a": 3.965, "c": 9.684}, "sites": [["Ca", "2a", 0, 0, 0], ["Ni", "4b", 0, 0.5, 0.2408], ["Ge", "2a", 0, 0, 0.3714], ["P", "2a", 0, 0, 0.6308]], "relaxed_in": "r²SCAN", "starting_structure": "a calculated one, made by putting other elements into a structure from the Materials Project or the Crystallography Open Database and relaxing it with the learned potential PET-OMat"}, "values": {"mean_charges_e": {"Ca": 1.39, "Ni": -0.13, "Ge": -0.29, "P": -0.84}, "mean_basin_volumes_Å3": {"Ca": 12.6, "Ni": 13.2, "Ge": 18.4, "P": 18.7}}, "ground_state": {"method": "r²SCAN", "program": "our DFT code", "energy_above_hull_meV_per_atom": 0, "magnetic_order": "none"}, "run_times": {"this_property": ["Our DFT code, r²SCAN single point with Bader charges (5 atoms, 1,125 k-points): 20 s on 4 vCPUs (AMD EPYC)."]}}